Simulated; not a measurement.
{"formula": "LuIn3", "space_group": "Pm-3m", "property": "Bader charges", "method": {"name": "r²SCAN, with Bader's analysis of the density", "program": "our DFT code", "known_error": "In our tests on over 100 crystals, our DFT code's and VASP's mean charges of an element differed by 0.01 e in the median, and by about 0.3 e at most, in perchlorates, where our DFT code's match a calculation with all the electrons."}, "notes": ["A Bader charge is not an oxidation state: in a salt it's usually smaller, and in an alloy it also counts how the atoms share the space.", "Our own script averages the atoms' charges, and gives any maximum of the density on a bond between two like atoms of a non-metal or metalloid to those atoms.", "Electrons between the atoms, as in an electride, count as an atom's unless the density has a maximum there."], "structure": {"cell": {"a": 4.56}, "sites": [["Lu", "1a", 0, 0, 0], ["In", "3c", 0, 0.5, 0.5]], "relaxed_in": "r²SCAN", "starting_structure": "a measured one from the Crystallography Open Database"}, "values": {"mean_charges_e": {"Lu": 1.41, "In": -0.47}, "mean_basin_volumes_Å3": {"Lu": 16.9, "In": 26.0}}, "ground_state": {"method": "r²SCAN", "program": "our DFT code", "energy_above_hull_meV_per_atom": 0, "magnetic_order": "none"}, "run_times": {"this_property": ["Our DFT code, r²SCAN single point with Bader charges (4 atoms, 2,916 k-points): 14 s on 4 vCPUs (AMD EPYC)."]}}